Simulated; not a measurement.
{"formula": "HfRu", "space_group": "Pm-3m", "property": "Bader charges", "method": {"name": "r²SCAN, with Bader's analysis of the density", "program": "our DFT code", "known_error": "In our tests on over 100 crystals, our DFT code's and VASP's mean charges of an element differed by 0.01 e in the median, and by about 0.3 e at most, in perchlorates, where our DFT code's match a calculation with all the electrons."}, "notes": ["A Bader charge is not an oxidation state: in a salt it's usually smaller, and in an alloy it also counts how the atoms share the space.", "Our own script averages the atoms' charges, and gives any maximum of the density on a bond between two like atoms of a non-metal or metalloid to those atoms.", "Electrons between the atoms, as in an electride, count as an atom's unless the density has a maximum there.", "The values leave out spin–orbit coupling."], "structure": {"cell": {"a": 3.231}, "sites": [["Hf", "1a", 0, 0, 0], ["Ru", "1b", 0.5, 0.5, 0.5]], "relaxed_in": "r²SCAN", "starting_structure": "a measured one from the Crystallography Open Database"}, "values": {"mean_charges_e": {"Hf": 1.58, "Ru": -1.58}, "mean_basin_volumes_Å3": {"Hf": 12.8, "Ru": 20.9}}, "ground_state": {"method": "r²SCAN", "program": "our DFT code", "energy_above_hull_meV_per_atom": 0, "magnetic_order": "none"}, "run_times": {"this_property": ["Our DFT code, r²SCAN single point with Bader charges (2 atoms, 6,912 k-points): 7 s on 4 vCPUs (Intel Xeon)."]}}